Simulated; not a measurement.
{"formula": "FeIrAl2", "space_group": "P4/mmm", "property": "optical response and colour of a metal", "method": {"name": "r²SCAN", "program": "dft", "known_error": "In our tests on 21 metals, its reflectance near 633 nm missed the measured one by 4 percentage points in the median, but by 19 to 28 in copper, TiN and AuAl₂, and in an earlier test by 38 in VN."}, "notes": ["The spectrum is that of independent particles, without local fields or spin–orbit coupling. The free electrons' damping isn't calculated, but taken as 0.1 eV. The transitions between bands are smeared by 0.1 eV, and their lifetimes, which would smooth peaks and dips, are left out.", "A reflectance is a flat surface's at normal incidence, and the colour is that of its mirror reflection in daylight. They and ε are means over polarisations. The film is free-standing and has that mean ε, and the sunlight is AM1.5G. The sphere is far smaller than the wavelength, and a value for a range is a mean over photon energy.", "These are the figures of the magnetic order that is given, and can change much with that order. The plasma energy and colour can be far off if the moments are false.", "The lowest plasmon is taken as the first energy at which ε₁ rises through zero with an ε₂ under 2, or under 5 if that zero is sharp. The strongest peak of energy loss can lie far higher. Over 8 eV ε₁ often grazes zero, so the plasmon can be many eV wide, and another zero could have counted. Its energy hasn't been tested against measurement.", "The remaining notes are on the crystal's structure and ground state.", "r²SCAN puts the magnetic metals Cr, Fe and Co too low in energy beside many of their compounds, so one that has been made can seem unstable, most of all where that element is among its competing phases.", "r²SCAN can give a metal moments that are too large, or that the real one lacks, and can choose the wrong order."], "caution": "The crystal's structure or ground state is in some doubt; see the notes after the results.", "values": {"unscreened_plasma_energy_of_free_electrons_eV": 3.25, "least_unscreened_plasma_energy_over_polarisations_eV": 3.06, "polarisation_of_plasmon_and_onset": "along c", "lowest_plasmon_eV": 22.02, "interband_onset_eV": null, "reflectance_percent": {"450 nm": 42, "550 nm": 47, "633 nm": 53, "650 nm": 53}, "permittivity_at_633_nm": {"ε1": -0.09, "ε2": 19}, "interband_ε2": {"0.5 eV": 15, "0.75 eV": 22, "1 eV": 25, "1.25 eV": 34, "1.5 eV": 31, "2 eV": 18, "3 eV": 11, "5 eV": 9.4}, "plasmonic_quality_−ε1/ε2_at_633_nm": 0.0, "colour_CIELAB": {"L*": 74, "a*": 3, "b*": 6, "C*": 7}, "sunlight_absorbed_by_an_opaque_piece_percent": 49, "daylight_through_a_10_nm_film_percent": 30, "width_of_hyperbolic_range_eV": 0.0, "absorption_of_a_small_sphere_in_water_um2_per_um3": {"400 to 700 nm": 16, "700 to 1350 nm": 4.3}, "mean_interband_ε2_from_800_to_2500_nm": 27}, "structure": {"cell": {"a": 2.892, "c": 6.258}, "sites": [["Fe", "1a", 0, 0, 0], ["Ir", "1b", 0, 0, 0.5], ["Al", "2h", 0.5, 0.5, 0.2498]], "relaxed_in": "r²SCAN", "starting_structure": "a calculated one from the Alexandria database"}, "ground_state": {"method": "r²SCAN", "program": "dft", "energy_above_hull_meV_per_atom": 61, "magnetic_order": "antiferromagnetic"}, "notes_on_the_results": {"notes": ["The free electrons' plasma energy is 3.25 eV (3.1 across c and 3.6 along c). The plasmon is given for light polarised along c, where the crystal conducts best. That polarisation's ε₁ first rises through zero at 0.52 eV, but with an ε₂ of 17 that is too damped to count as a plasmon. The lowest zero that is sharp, or has little loss, is the plasmon at 22.02 eV.", "Up to 8 eV, the mean ε₂ of the transitions between bands has a local peak of 36 at 1.4 eV. For light polarised along c, the ε₂ of the transitions between bands is already over 1 at 0.3 eV, the lowest energy that is looked at, so no onset is given. A clear window, in which it stays under 1 just above the plasmon, is looked for only where the plasmon lies under 5 eV.", "At 633 nm, by axis, ε is 2.9 + 18i across c and −6.0 + 21i along c. Depending on the polarisation, it reflects 49% across c and 61% along c, a contrast of 11 points by the unrounded values.", "The absorption of a small sphere of it in water has no strong, clear peak between 0.5 and 5 eV, but rises to 43 μm² per μm³ by 5 eV. The sphere's plasmon needs ε₁ near −3.5 and a small ε₂.", "From 1.43 eV to 2.26 eV, ε₁ is negative for one polarisation and positive for another, and that is the widest of several such stretches. But to count as hyperbolic it has to be larger in size than ε₂ in both, and no such range is 0.05 eV wide. Within that stretch it comes nearest at 1.67 eV, where ε is 4.4 + 20i across c and −5.6 + 26i along c.", "The remaining notes are on the crystal's structure and ground state.", "Another structure of this formula, one from the Materials Project in space group Fm-3m, lies 21 meV per atom below the crystal."]}, "run_times": {"this_property": ["r²SCAN single point with independent-particle optics (8 atoms, 810 k-points, 405-point k-mesh for the optics, 94 bands, k·p interpolation between the k-points, spin-polarised): 78 s on 4 vCPUs (AMD EPYC)."]}}